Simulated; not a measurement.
{"series": "Bi adatoms at steps of Zn", "what_changes": "the step", "about": "These values are gathered from the members' own records, and the series may have further members that aren't given here. A pair of members is compared in the methods that have both. The methods disagree on it if two put it in opposite orders, each by more than any stated margin, and it's otherwise too close to tell if one is within that margin. Signs are counted likewise. A percentage is null where the mean size is within the margin. Agreement between methods doesn't show that they're right.", "quantities": [{"quantity": "barrier for hopping along the step's foot, in eV", "methods_and_checks": ["Plane-wave PAW in the DFT code. Sites and paths were searched on a learned potential that was corrected to each member's first method, and were converged in every semilocal one, while any hybrid's values are single points. The steps lie only four to six rows apart, and wider terraces weren't tried. That, the slab's thinness and its k-mesh can each move a small value by a large part of itself. A barrier for hopping is the highest saddle on the lowest route that was found from the adatom's lowest site to a copy of it, less that site's energy. Against 5 measured barriers along steps, r²SCAN+rVV10's median error is 35% (0.27 eV), and against 10 measured Ehrlich–Schwoebel barriers it is 0.15 eV (120% of their mean size), with 0.68 eV the worst. PBEsol's are 39% and 136%, and RPBE's 30% and 98%. Always guessing the median measured value would err by 18% and 0.05 eV (44%), so both miss our marks. It was noticed afterwards that one measured descent probably counts from a trap at the step's brink. Counted so, r²SCAN+rVV10's median error falls to 0.10 eV (85%), which still misses. Real steps have kinks, at which descent can be easier."], "members": [{"member": "a B step (with a triangular microfacet) of Zn(0001)", "note": "Its own record lists a doubt, and the adatom is only metastable on the surface.", "r²SCAN+rVV10": 0.322, "PBEsol": 0.324, "RPBE": 0.336}, {"member": "an A step (with a square microfacet) of Zn(0001)", "r²SCAN+rVV10": 0.489, "PBEsol": 0.44, "RPBE": 0.44}], "agreement": {"margin": 0.02, "all methods": {"on_each_member's_sign": {"agree": 2, "disagree": 0}, "on_each_pair's_order": {"agree": 1, "disagree": 0}}, "PBEsol against r²SCAN+rVV10": {"on_each_member's_sign": {"agree": 2, "disagree": 0}, "on_each_pair's_order": {"agree": 1, "disagree": 0}, "mean_difference": -0.0235, "mean_absolute_difference_as_percent_of_the_mean_size": 6.3, "mean_absolute_difference_in_changes_between_members_as_percent_of_their_mean_size": 30.5}, "RPBE against r²SCAN+rVV10": {"on_each_member's_sign": {"agree": 2, "disagree": 0}, "on_each_pair's_order": {"agree": 1, "disagree": 0}, "mean_difference": -0.0175, "mean_absolute_difference_as_percent_of_the_mean_size": 7.8, "mean_absolute_difference_in_changes_between_members_as_percent_of_their_mean_size": 37.7}}}, {"quantity": "Ehrlich–Schwoebel barrier, by a hop, in eV", "methods_and_checks": ["Plane-wave PAW in the DFT code. Sites and paths were searched on a learned potential that was corrected to each member's first method, and were converged in every semilocal one, while any hybrid's values are single points. The steps lie only four to six rows apart, and wider terraces weren't tried. That, the slab's thinness and its k-mesh can each move a small value by a large part of itself. An Ehrlich–Schwoebel barrier is the descent's saddle less that of the terrace's hop. Against 5 measured barriers along steps, r²SCAN+rVV10's median error is 35% (0.27 eV), and against 10 measured Ehrlich–Schwoebel barriers it is 0.15 eV (120% of their mean size), with 0.68 eV the worst. PBEsol's are 39% and 136%, and RPBE's 30% and 98%. Always guessing the median measured value would err by 18% and 0.05 eV (44%), so both miss our marks. It was noticed afterwards that one measured descent probably counts from a trap at the step's brink. Counted so, r²SCAN+rVV10's median error falls to 0.10 eV (85%), which still misses. Real steps have kinks, at which descent can be easier."], "members": [{"member": "a B step (with a triangular microfacet) of Zn(0001)", "note": "Its own record lists a doubt, and the adatom is only metastable on the surface.", "r²SCAN+rVV10": -0.111, "PBEsol": 0.02, "RPBE": -0.049}, {"member": "an A step (with a square microfacet) of Zn(0001)", "r²SCAN+rVV10": -0.045, "PBEsol": -0.059, "RPBE": -0.042}], "agreement": {"margin": 0.02, "all methods": {"on_each_member's_sign": {"agree": 1, "disagree": 0, "too_close_to_tell": 1}, "on_each_pair's_order": {"agree": 0, "disagree": 1}}, "PBEsol against r²SCAN+rVV10": {"on_each_member's_sign": {"agree": 1, "disagree": 0, "too_close_to_tell": 1}, "on_each_pair's_order": {"agree": 0, "disagree": 1}, "mean_difference": 0.0585, "mean_absolute_difference_as_percent_of_the_mean_size": 92.9, "mean_absolute_difference_in_changes_between_members_as_percent_of_their_mean_size": 219.7}, "RPBE against r²SCAN+rVV10": {"on_each_member's_sign": {"agree": 2, "disagree": 0}, "on_each_pair's_order": {"agree": 0, "disagree": 0, "too_close_to_tell": 1}, "mean_difference": 0.0325, "mean_absolute_difference_as_percent_of_the_mean_size": 41.7, "mean_absolute_difference_in_changes_between_members_as_percent_of_their_mean_size": 89.4}}}, {"quantity": "energy at the step's foot, from the terrace, in eV", "methods_and_checks": ["Plane-wave PAW in the DFT code. Sites and paths were searched on a learned potential that was corrected to each member's first method, and were converged in every semilocal one, while any hybrid's values are single points. The steps lie only four to six rows apart, and wider terraces weren't tried. That, the slab's thinness and its k-mesh can each move a small value by a large part of itself. It is negative where the step's foot binds the adatom more strongly than the terrace does. It wasn't checked against measurements."], "members": [{"member": "a B step (with a triangular microfacet) of Zn(0001)", "note": "Its own record lists a doubt, and the adatom is only metastable on the surface.", "r²SCAN+rVV10": -0.81, "PBEsol": -0.762, "RPBE": -0.599}, {"member": "an A step (with a square microfacet) of Zn(0001)", "r²SCAN+rVV10": -1.136, "PBEsol": -1.058, "RPBE": -0.837}], "agreement": {"margin": 0.02, "all methods": {"on_each_member's_sign": {"agree": 2, "disagree": 0}, "on_each_pair's_order": {"agree": 1, "disagree": 0}}, "PBEsol against r²SCAN+rVV10": {"on_each_member's_sign": {"agree": 2, "disagree": 0}, "on_each_pair's_order": {"agree": 1, "disagree": 0}, "mean_difference": 0.063, "mean_absolute_difference_as_percent_of_the_mean_size": 6.5, "mean_absolute_difference_in_changes_between_members_as_percent_of_their_mean_size": 9.2}, "RPBE against r²SCAN+rVV10": {"on_each_member's_sign": {"agree": 2, "disagree": 0}, "on_each_pair's_order": {"agree": 1, "disagree": 0}, "mean_difference": 0.255, "mean_absolute_difference_as_percent_of_the_mean_size": 26.2, "mean_absolute_difference_in_changes_between_members_as_percent_of_their_mean_size": 27.0}}}, {"quantity": "adsorption energy at the step's foot, in eV", "methods_and_checks": ["Plane-wave PAW in the DFT code. Sites and paths were searched on a learned potential that was corrected to each member's first method, and were converged in every semilocal one, while any hybrid's values are single points. The steps lie only four to six rows apart, and wider terraces weren't tried. That, the slab's thinness and its k-mesh can each move a small value by a large part of itself. An adsorption energy is from the clean slab and the free atom, and is negative where the atom binds. Against 26 measured adsorption energies of metal atoms, nearly all on metals, r²SCAN+rVV10's median error is 26% (0.53 eV; always guessing the measured median gives 15%), and it binds too strongly in 21. That misses our mark of 10%."], "members": [{"member": "a B step (with a triangular microfacet) of Zn(0001)", "note": "Its own record lists a doubt, and the adatom is only metastable on the surface.", "r²SCAN+rVV10": -2.76, "PBEsol": -3.072, "RPBE": -2.173}, {"member": "an A step (with a square microfacet) of Zn(0001)", "r²SCAN+rVV10": -3.086, "PBEsol": -3.372, "RPBE": -2.459}], "agreement": {"margin": 0.02, "all methods": {"on_each_member's_sign": {"agree": 2, "disagree": 0}, "on_each_pair's_order": {"agree": 1, "disagree": 0}}, "PBEsol against r²SCAN+rVV10": {"on_each_member's_sign": {"agree": 2, "disagree": 0}, "on_each_pair's_order": {"agree": 1, "disagree": 0}, "mean_difference": -0.299, "mean_absolute_difference_as_percent_of_the_mean_size": 10.2, "mean_absolute_difference_in_changes_between_members_as_percent_of_their_mean_size": 8.0}, "RPBE against r²SCAN+rVV10": {"on_each_member's_sign": {"agree": 2, "disagree": 0}, "on_each_pair's_order": {"agree": 1, "disagree": 0}, "mean_difference": 0.607, "mean_absolute_difference_as_percent_of_the_mean_size": 20.8, "mean_absolute_difference_in_changes_between_members_as_percent_of_their_mean_size": 12.3}}}]}